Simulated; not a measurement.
{"formula": "Er(SeO3)F", "space_group": "P2_1/c", "property": "large polarons", "method": {"name": "r²SCAN, by Fröhlich's model and Feynman's solution of it, from the band masses, the Born charges and the vibrations at Γ", "program": "our DFT code", "known_error": "In our tests on six simple semiconductors and halides, the electrons' coupling lay within 20% of the value that follows from measurements in five (listed by Devreese, arXiv:cond-mat/0004497) and was half of it in CuCl (whose measured phonon we took from memory), and holes, edges of d or f bands and compounds of Pb, Bi or Po weren't tested; none of those tests used our PAW files with 4f in the core."}, "notes": ["Spin–orbit coupling is left out. Where an edge is made of the levels of Se, other than s levels, it can change that carrier's mass severalfold, and the other values change with the mass.", "With 4f held in the core, the band edges are those of the other electrons, and the real crystal may have a 4f level between them.", "Masses are in electron masses, at the polar phonons' energy from each band edge, and α is the Fröhlich coupling. The model leaves out short-range forces, which can trap a carrier whatever its α.", "Here k is in the reciprocal vectors of the cell that is given.", "The remaining notes are on the crystal's structure and ground state.", "Er is calculated as trivalent, with its 4f electrons held in the core, so their moment and levels are left out. Its PAW file is pslibrary's, regenerated with an added f projector that was set by agreement with VASP.", "The gap in r²SCAN is usually too narrow, but the 4f levels that are left out, above all Pr's and Tb's, can really lie inside a wide gap, and make the real one narrower still."], "structure": {"cell": {"a": 6.526, "b": 6.854, "c": 7.105, "beta": 98.58}, "sites": [["Er", "4e", 0.1377, 0.1413, 0.3245], ["Se", "4e", 0.3532, 0.6188, 0.2899], ["O", "4e", 0.1749, 0.0315, 0.6486], ["O", "4e", 0.1778, 0.6932, 0.7799], ["O", "4e", 0.4836, 0.1851, 0.361], ["F", "4e", 0.1636, 0.1179, 0.0252]], "relaxed_in": "r²SCAN", "starting_structure": "a calculated one from the Materials Project"}, "values": {"electron_frohlich_coupling": 4.22, "electron_polaron_binding_meV": 232, "electron_polaron_mass_m_e": 5.0, "hole_frohlich_coupling": 5.83, "hole_polaron_binding_meV": null, "hole_polaron_mass_m_e": null, "mean_longitudinal_polar_phonon_meV": 52}, "ground_state": {"method": "r²SCAN", "program": "our DFT code", "energy_above_hull_meV_per_atom": 0, "magnetic_order_without_4f_moments": "none"}, "notes_on_the_results": {"notes": ["ε∞ is 3.42 and ε₀ is 10.4, and 1/ε∞ − 1/ε₀, as a mean over directions, is 0.196. The longitudinal polar modes that screen most lie between 19 and 105 meV. One mean stands for them only roughly.", "Electrons, at the zone-boundary point k = (0, 0.5, 0.5): the conductivity mass is 1.6, and α uses ⟨√m⟩² = 1.6, over 2 bands. Summed over the polar modes, α is 4.22, and with a mean phonon of 52 meV the length √(ħ/2mω) is 6.8 Å. The polaron is bound by 232 meV, and its mass is 5.0. With the band's anisotropy, the coupling adds to the polaron's mass, to first order, as α = 4.76 would in a round band. The bands' mixing, which is left out, would make the polaron heavier. By direction and band, the masses run from about 0.78 to 4.7 or more, so one mass stands for them only roughly. The band is no ellipsoid, and by a rough estimate its warping could change the polaron's mass by a tenth to a fifth.", "Holes, at a point near k = (0.35, 0, −0.21): the conductivity mass is 2.8, and α uses ⟨√m⟩² = 3.2. Summed over the polar modes, α is 5.83, and with a mean phonon of 53 meV the length √(ħ/2mω) is 4.8 Å. The polaron is bound by 343 meV, and its mass is 32. With the band's anisotropy, the coupling adds to the polaron's mass, to first order, as α = 7.99 would in a round band. By direction and band, the masses run from about 1.0 to 12 or more, so one mass stands for them only roughly. The polaron's binding and mass count as no value, since so strongly coupled a carrier may well trap itself and hop, which a large polaron's model doesn't describe. The conductivity mass and the polaron's mass are unsure, since they depend on how the band is interpolated and averaged between the calculated directions. At 0.59 Å⁻¹ from this edge the band is still within 0.04 eV of it, where even the heaviest fitted mass would put it 0.10 eV away. So the band is flatter along that way than the model takes it to be, or has another valley there, and these carriers' values are rough.", "Each band within 0.12 eV of an edge is calculated out to 0.4 Å⁻¹ from it, and interpolated smoothly between the calculated directions. The conductivity mass is from the carriers' mean squared speed in those bands, by Boltzmann's weights. Their kT is set to two fifths of the phonons' energy, so that a parabolic band's current would be carried at that energy.", "For the coupling and the range of masses, a band is taken as a parabola in each direction, which understates α and the polaron's mass where it flattens further out. Where it doesn't reach the phonons' energy, the parabola is fitted where it comes nearest to that, and is rough. In the coupling, a split-off band counts by its Boltzmann factor at 300 K, or is left out if it's over 0.04 eV away and flat in some direction. A polaron's mass is the conductivity mass times the factor that Feynman's whole solution gives for the ellipsoid that best fits its band."]}, "run_times": {"this_property": ["Our DFT code, r²SCAN DFPT Γ-point phonons, permittivity and Born charges with their ground state (24 atoms, 36 k-points): 9.9 min on 16 vCPUs (AMD EPYC).", "Our DFT code, r²SCAN single point with band energies, 2 runs (24 atoms, 36 k-points): 19 s (bands at 105 k-points) and 25 s (bands at 197 k-points) on 16 vCPUs (AMD EPYC).", "Our DFT code, r²SCAN single point with band energies, 4 runs (24 atoms, 36 k-points): from 10 s (bands at 1 k-point) to 29 s (bands at 10 k-points) on 4 vCPUs, summing to 84 s.", "Together these used 2.9 vCPU-hours."]}}